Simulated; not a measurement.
{"formula": "Sr3Pd3Sn", "space_group": "Cmcm", "property": "Bader charges", "method": {"name": "r²SCAN, with Bader's analysis of the density", "program": "our DFT code", "known_error": "In our tests on over 100 crystals, our DFT code's and VASP's mean charges of an element differed by 0.01 e in the median, and by about 0.3 e at most, in perchlorates, where our DFT code's match a calculation with all the electrons."}, "notes": ["Sites are numbered by element in the order of the structure's list, and are given only where an element's atoms differ by 0.05 e or more.", "A Bader charge is not an oxidation state: in a salt it's usually smaller, and in an alloy it also counts how the atoms share the space.", "Our own script averages the atoms' charges, and gives any maximum of the density on a bond between two like atoms of a non-metal or metalloid to those atoms.", "Electrons between the atoms, as in an electride, count as an atom's unless the density has a maximum there.", "The values leave out spin–orbit coupling."], "values": {"mean_charges_e": {"Sr": 1.32, "Pd": -1.15, "Sn": -0.49}, "charges_of_unlike_sites_e": {"Pd1": -1.35, "Pd2": -1.05}, "mean_basin_volumes_Å3": {"Sr": 20.8, "Pd": 30.0, "Sn": 32.2}}, "structure": {"cell": {"a": 4.456, "b": 11.31, "c": 14.643}, "sites": [["Sr", "4c", 0, 0.0054, 0.25], ["Sr", "8f", 0, 0.2862, 0.1035], ["Pd", "4c", 0, 0.7039, 0.25], ["Pd", "8f", 0, 0.4258, 0.5909], ["Sn", "4a", 0, 0, 0]], "relaxed_in": "r²SCAN", "starting_structure": "a calculated one from the Alexandria database"}, "ground_state": {"method": "r²SCAN", "program": "our DFT code", "energy_above_hull_meV_per_atom": 47, "magnetic_order": "none"}, "run_times": {"this_property": ["Our DFT code, r²SCAN single point with Bader charges (14 atoms, 288 k-points): 23 s on 16 vCPUs (Intel Xeon)."]}}